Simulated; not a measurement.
{"formula": "TlHg2AlBr4", "space_group": "P1", "property": "effective masses", "method": {"name": "r²SCAN+rVV10 without spin–orbit coupling or phonons, as the bare bands' conductivity masses, averaged over each edge's carriers at 300 K", "program": "The DFT code and BoltzTraP2 26.3.1", "known_error": "Without spin–orbit coupling, masses in compounds of Tl, Pb, Bi, Po or At can be far off, and in our tests on two lead chalcogenides were about four times the measured ones or more."}, "notes": ["A carrier's mass is the harmonic mean over directions.", "The distance to the next band is the least at one k-point, among the states within 0.1 eV of the edge.", "Spin–orbit coupling on its heavy atoms can change the masses markedly.", "Coordinates of k are in the reciprocal axes of the conventional cell.", "The remaining notes are on the crystal's structure and ground state.", "Without spin–orbit coupling, the gap in r²SCAN+rVV10 of a halide of Tl or Pb is typically about 10% too narrow.", "With spin–orbit coupling a gap in r²SCAN+rVV10 is usually too narrow, so it needn't be nearer the real one than the gap without."], "caution": "The crystal's structure or ground state is in some doubt; see the notes after the results.", "values": {"electron_mass_mₑ": 0.72, "electron_masses_by_direction_mₑ": {"at 10° from [1−10]": 0.36, "at 23° from [111]": 1.2, "at 16° from [11−1]": 1.9}, "electron_density_of_states_mass_mₑ": 1.4, "effective_density_of_conduction_states_at_300_K_per_cm3": 4.3e+19, "conduction_bottom_at": "near k = (0.16, 0.13, 0.36)", "distance_to_the_next_conduction_band_eV": 0.6, "hole_mass_mₑ": 1.1, "hole_masses_by_direction_mₑ": {"at 4° from the normal to the bc plane": 0.47, "at 7° from [011]": 2.6, "at 10° from [01−1]": 4.3}, "hole_density_of_states_mass_mₑ": 1.7, "effective_density_of_valence_states_at_300_K_per_cm3": 5.4e+19, "valence_top_at": "zone-boundary point k = (0, 0.5, −0.5)", "distance_to_the_next_valence_band_eV": 1.03}, "structure": {"cell": {"a": 6.614, "b": 6.296, "c": 6.697, "alpha": 91.65, "beta": 97.53, "gamma": 111.37}, "sites": [["Tl", "1a", 0, 0, 0], ["Hg", "1a", 0.1813, 0.5384, 0.1963], ["Hg", "1a", 0.7008, 0.7143, 0.3082], ["Al", "1a", 0.5511, 0.2836, 0.7418], ["Br", "1a", 0.251, 0.0236, 0.535], ["Br", "1a", 0.5579, 0.1589, 1.0658], ["Br", "1a", 0.5072, 0.6304, 0.7589], ["Br", "1a", 0.8767, 0.3222, 0.6328]], "relaxed_in": "r²SCAN+rVV10", "starting_structure": "a calculated one from the Alexandria database"}, "ground_state": {"method": "r²SCAN+rVV10", "program": "dft", "energy_above_hull_meV_per_atom": 73, "magnetic_order": "none"}, "notes_on_the_results": {"notes": ["The remaining notes are on the crystal's structure and ground state.", "The crystal's relaxation moved far from the starting structure."]}, "run_times": {"this_property": ["r²SCAN+rVV10 single point with band energies, 5 runs (8 atoms, 48 k-points): from 17 s (bands at 296 k-points) to 39 s (bands at 320 k-points) on 16 vCPUs (Intel Xeon), summing to 2.1 min.", "r²SCAN+rVV10 single point with band energies (8 atoms, 48 k-points, bands at 1 k-point): 12 s on 4 vCPUs (Intel Xeon).", "BoltzTraP2, band interpolation and Boltzmann transport (8 atoms, 2 bands, 631 irreducible k-points): 6 s on 4 vCPUs (AMD EPYC).", "Together these used 34 vCPU-minutes."]}}